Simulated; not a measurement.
{"formula": "Mg3VCl8", "space_group": "R-3m", "property": "refractive index and optical absorption", "method": {"name": "r²SCAN+U+rVV10 by independent particles, moved to HSE06's gap, without excitons, local fields, phonons or spin–orbit coupling", "program": "dft", "known_error": "We have no test on magnets, and in our tests on 54 other crystals with direct gaps over 1.2 eV, it missed the refractive index measured below the gap by 3% on average."}, "notes": ["In a magnet one shift for all transitions is crude, and those within an ion's own shell, which colour many such crystals, are missing. Local fields would lower the index and the absorption most for light polarised perpendicular to its layers. In our tests on four layered semiconductors, that index less the one within the layers was 0.2 to 0.6 too high, so a large birefringence may be half the real one, and a small one many times too small or of the wrong sign.", "The onsets share the error of HSE06's gap. In our tests on 44 magnetic insulators of 3d metals, HSE06 missed the measured gap, mostly an edge of absorption, by 0.7 eV on average, and was usually too wide.", "The remaining notes are on the crystal's structure and ground state.", "In our tests on five chlorides and bromides, the gap in r²SCAN with a U was up to 1.5 eV too narrow.", "r²SCAN+U+rVV10 can choose the wrong magnetic order, or give one to a crystal that really has none."], "caution": "Some of these results are doubtful; see the notes after them.", "structure": {"cell": {"a": 7.239, "c": 17.478}, "sites": [["Mg", "9d", 0.5, 0, 0.5], ["V", "3b", 0, 0, 0.5], ["Cl", "6c", 0, 0, 0.245], ["Cl", "18h", 0.1666, 0.8334, 0.5783]], "relaxed_in": "r²SCAN+U+rVV10 (U = 1 eV on V)", "starting_structure": "a calculated one from the Alexandria database"}, "values": {"refractive_index_at_long_wavelengths": 1.73, "electronic_permittivity": 2.99, "refractive_index_at_589_nm": 1.75, "refractive_index_at_589_nm_by_polarisation": {"across c": 1.76, "along c": 1.73}, "birefringence_at_long_wavelengths": 0.033, "birefringence_at_589_nm": 0.035, "abbe_number": 52, "onset_of_direct_absorption_at_1_per_μm_eV": 5.6, "onset_above_band_gap_eV": 1.1, "onset_of_direct_absorption_at_10_per_μm_eV": 7.22, "direct_absorption_at_589_nm_per_μm": 0, "efficiency_of_an_ideal_solar_cell_0.5_μm_thick_by_direct_absorption_percent": 0.0}, "ground_state": {"method": "r²SCAN+U+rVV10", "program": "dft", "energy_above_hull_meV_per_atom": 0, "magnetic_order": "antiferromagnetic"}, "notes_on_the_results": {"notes": ["Every transition is moved up by 1.10 eV, which makes the least direct gap 4.50 eV, as in HSE06. That is also its band gap.", "The transition across r²SCAN+U+rVV10's least direct gap is forbidden or nearly so: its Kane energy 2|p|²/m is under 0.01 eV. No transition at that point up to 3.0 eV higher has a mean Kane energy of 1 eV.", "Direct absorption that is under 1 per μm, but can still matter in a thick piece, begins at the least direct gap of 4.50 eV.", "Some polarisation reaches 1 per μm at 5.58 eV, but from 5.84 to 6.70 eV none does, and only at 6.94 eV do they all. By axis, it is first reached at 5.59 eV across c and 6.94 eV along c. In between, the strongest absorption falls back to 0.16 per μm, at 6.14 eV.", "Up to 12 eV, the mean ε₂, smoothed by 0.1 eV, has a peak of 5.7 at 11.5 eV.", "The order of its spins splits polarisations that the given structure makes alike, so the spread of the onsets is unsure, and the birefringence may owe something to that order.", "A weaker band lies below the main absorption, and the onset at 1 per μm may be either's.", "The remaining notes are on the crystal's structure and ground state.", "The crystal's relaxation began in space group C2/m with 12 atoms in the primitive cell, and ended within 0.03 Å of the higher symmetry of space group R-3m.", "The spins lie 7.2 Å or more apart and hardly couple, so they would be paramagnetic at all but the lowest temperatures."]}, "run_times": {"this_property": ["HSE06 single point with band energies (24 atoms, 12 k-points, bands at 6 k-points, spin-polarised): 57 s on 16 vCPUs (Intel Xeon).", "r²SCAN+U+rVV10 single point with independent-particle optics (24 atoms, 72 k-points, 36-point k-mesh for the optics, 208 bands, k·p interpolation between the k-points, spin-polarised): 1.8 min on 16 vCPUs (Intel Xeon).", "r²SCAN+U+rVV10 single point with independent-particle optics (24 atoms, 72 k-points, 1 k-point for the optics, 56 empty bands, spin-polarised): 25 s on 16 vCPUs (AMD EPYC).", "Together these used 50 vCPU-minutes."]}}